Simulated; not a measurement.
{"formula": "Mo", "space_group": "Im-3m", "property": "sound speeds, the Debye temperature, and rough estimates of the thermal conductivity", "method": {"name": "Christoffel's equation for sound, starting from the crystal as relaxed in SCAN", "program": "VASP 6.6.1", "run_in": "SCAN", "by_quantity": ["Debye temperature, longitudinal speed of sound, transverse speed of sound: SCAN, from the elastic constants"], "in_general": "The elastic constants, from strained cells in the ground state's own method, give the speeds and the Debye temperature. Cahill's model gives the conductivity of a glass, and Slack's formula a rough one for the crystal, with no scattering calculated and the anharmonicity guessed from Poisson's ratio. In our test on 51 measured crystals, with r²SCAN's elastic constants, Slack's was typically off by a factor of 2.6, either way. The ground state's own program gives the stresses. Our own scripts fit the elastic constants to them, and apply the published formulas."}, "values": {"longitudinal_sound_speed_of_a_polycrystal_in_km/s": 6.62, "shear_sound_speed_of_a_polycrystal_in_km/s": 3.54, "Debye_mean_of_the_sound_speeds_in_km/s": 3.94, "highest_sound_speed_in_any_direction_in_km/s": 7.01, "lowest_sound_speed_in_any_direction_in_km/s": 3.23, "acoustic_impedance_of_a_polycrystal_in_MRayl": 67.9, "Debye_temperature_from_the_elastic_constants_in_K": 470, "least_lattice_thermal_conductivity_at_300_K_by_Cahill's_model_in_W/(m_K)": 1.04, "lattice_thermal_conductivity_at_300_K_by_Slack's_formula_in_W/(m_K)": null}, "structure": {"cell": {"a": 3.144}, "sites": [["Mo", "2a", 0, 0, 0]], "relaxed_in": "SCAN", "starting_structure": "a measured one from the Crystallography Open Database"}, "notes_on_the_results": {"notes": ["Sound, from the elastic constants by VASP's SCAN: in a polycrystal 6.62 km/s lengthwise and 3.54 in shear, from a bulk modulus of 278 GPa, a shear modulus of 129 GPa and a density of 10.25 g/cm³. Its acoustic impedance is 67.9 MRayl.", "The three waves' speeds in km/s are 7.01, 3.23 and 3.23 along a. Over all directions they range from 3.23 to 7.01.", "Debye temperature: 470 K, from a mean speed of 3.94 km/s, which is over the single crystal's directions and weights the slowest waves most.", "Cahill's model gives 1.04 W/(m K) at 300 K for the conductivity that its lattice would have as a glass, which is roughly the least that it could have.", "In SCAN it is a metal, whose electrons carry and scatter heat, so Slack's estimate is left out."]}, "run_times": {"this_calculation": ["The learned potential PET-OMat, finite-difference Hessian to precondition DFT's relaxation, 2 runs (1 atom): 1 s each on 4 vCPUs (AMD EPYC).", "VASP, SCAN relaxation in a fixed cell for the elastic constants, 2 runs (1 atom, 30×30×30 k-mesh, 1 step): 2.8 to 3.5 min each on 16 vCPUs (AMD EPYC).", "Together these used 1.7 vCPU-hours."]}}